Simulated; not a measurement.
{"formula": "Pb3Bi2Te6", "space_group": "R-3m", "property": "band gap", "method": {"name": "HSE06, without phonons or spin–orbit coupling, but for the values that name the coupling", "program": "dft", "known_error": "In our tests on 56 compounds of Tl, Pb or Bi, HSE06 without spin–orbit coupling missed the measured gap by 0.5 eV on average, and was usually too wide."}, "notes": ["The change that spin–orbit coupling makes to the gap is from HSE06 made self-consistent with it.", "In our tests on 16 gaps under 4 eV, HSE06 with the coupling was 0.2 eV narrower than measured on average, and it can be 1 eV narrower in an ionic crystal.", "Coordinates of k are in the reciprocal axes of the conventional cell."], "caution": "Some of these results are doubtful; see the notes after them.", "structure": {"cell": {"a": 4.495, "c": 65.111}, "sites": [["Pb", "3a", 0, 0, 0], ["Pb", "6c", 0, 0, 0.2743], ["Bi", "6c", 0, 0, 0.4525], ["Te", "6c", 0, 0, 0.0884], ["Te", "6c", 0, 0, 0.1888], ["Te", "6c", 0, 0, 0.3628]], "relaxed_in": "r²SCAN+rVV10", "starting_structure": "a calculated one, made by putting other elements into a structure from the Materials Project or the Crystallography Open Database and relaxing it with the learned potential PET-OMat"}, "values": {"band_gap_eV": 1.0, "gap_type": "direct", "valence_top_at": "zone-boundary point k = (0, 0, 1.5)", "conduction_bottom_at": "zone-boundary point k = (0, 0, 1.5)", "least_direct_gap_eV": 1.0, "band_gap_with_spin_orbit_eV": 0.0}, "ground_state": {"method": "r²SCAN+rVV10", "program": "dft", "energy_above_hull_meV_per_atom": 4, "band_gap_eV": 0.85, "band_gap_with_spin_orbit_eV": 0.0, "magnetic_order": "none"}, "notes_on_the_results": {"notes": ["With the coupling, any gap is under 0.05 eV.", "The remaining notes are on the crystal's structure and ground state.", "Learned potentials relaxed some other structures of this formula and put them higher, and DFT didn't calculate them, so one may still be lower."]}, "run_times": {"this_property": ["HSE06 single point with band energies, 2 runs (11 atoms, bands at 6 k-points): 37 s (49 k-points) and 47 s (25 k-points) on 16 vCPUs (Intel Xeon).", "HSE06+SOC single point with band energies (11 atoms, 25 k-points, bands at 1 k-point): 2.3 min on 32 vCPUs (AMD EPYC).", "Together these used 96 vCPU-minutes."]}}